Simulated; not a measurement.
{"formula": "Fr2YbBr4", "space_group": "I4/mmm", "property": "effective masses", "method": {"name": "r²SCAN+rVV10 without spin–orbit coupling or phonons, as the bare bands' conductivity masses, averaged over each edge's carriers at 300 K", "program": "The DFT code and BoltzTraP2 26.3.1"}, "notes": ["A carrier's mass is the harmonic mean over directions.", "The distance to the next band is the least at one k-point, among the states within 0.1 eV of the edge.", "A density-of-states mass gives the effective density of states at 300 K, and can lie under the conductivity mass where a band isn't parabolic.", "Spin–orbit coupling on its heavy atoms can change the masses markedly.", "Values are capped at 50 mₑ. A heavier mass is only rough, and the interpolation's noise can make it far too light.", "The remaining notes are on the crystal's structure and ground state.", "Nearly all the compounds of Fr from which the hull is built are copies of like elements' compounds, so a missing competing phase is likelier than usual.", "r²SCAN binds trivalent Yb too weakly, by about 0.6 eV for each Yb atom beyond its usual error, and divalent YbCl₂ by 0.4, in our tests against measurement.", "r²SCAN puts ytterbium's filled 4f states too high, so the real gap may be much wider than r²SCAN's.", "With spin–orbit coupling a gap in r²SCAN+rVV10 is usually too narrow, so it needn't be nearer the real one than the gap without."], "caution": "Some of these results are doubtful; see the notes after them.", "structure": {"cell": {"a": 5.631, "c": 18.203}, "sites": [["Fr", "4e", 0, 0, 0.3576], ["Yb", "2a", 0, 0, 0], ["Br", "4c", 0, 0.5, 0], ["Br", "4e", 0, 0, 0.158]], "relaxed_in": "r²SCAN+rVV10", "starting_structure": "a guess, made by putting other elements into another crystal's structure, with its cell estimated from like compounds, by learned potentials and a fit to DFT's volumes"}, "values": {"electron_mass_mₑ": 0.33, "electron_masses_by_direction_mₑ": {"in the ab plane": 0.33, "along c": 0.34}, "electron_density_of_states_mass_mₑ": 0.33, "effective_density_of_conduction_states_at_300_K_per_cm3": 4.7e+18, "conduction_bottom_at": "Γ", "distance_to_the_next_conduction_band_eV": 0.67, "hole_mass_mₑ": "over 50", "hole_masses_by_direction_mₑ": {"in the ab plane": 47, "along c": "over 50"}, "hole_density_of_states_mass_mₑ": 37, "effective_density_of_valence_states_at_300_K_per_cm3": 5.6e+21, "valence_top_at": "Γ", "distance_to_the_next_valence_band_eV": 0.0}, "ground_state": {"method": "r²SCAN+rVV10", "program": "dft", "energy_above_hull_meV_per_atom": 9, "magnetic_order": "none"}, "notes_on_the_results": {"notes": ["Holes, whose edge lies at Γ: 47.0 mₑ in the ab plane and 1600 along c, with a harmonic mean of 69. Their density-of-states mass, with all bands and valleys, is 36.8 mₑ. At the edge's own wavevector, the next band lies 0.02 eV lower. Among the states within 0.1 eV of the edge, that vertical distance falls to zero.", "The gap of these bands, 0.41 eV, is well under HSE06's, 2.57, so their edges may be other states than the real ones, or have other shapes.", "r²SCAN+rVV10 puts ytterbium's filled 4f states too high, so the holes here may be theirs where a real crystal's aren't.", "The remaining notes are on the crystal's structure and ground state.", "Spin–orbit coupling takes the ground state's density of states at the Fermi level from 0.00 to 1.08 per eV per atom."], "on_the_method": {"known_error": "We have no test on bands as narrow as its holes', whose masses depend strongly on the functional, and whose real carriers often hop as small polarons."}}, "run_times": {"this_property": ["r²SCAN+rVV10 single point with band energies, 4 runs (7 atoms, 72 k-points): from 30 s (bands at 23 k-points) to 55 s (bands at 45 k-points) on 4 vCPUs, summing to 3.1 min.", "r²SCAN+rVV10 single point with band energies, 2 runs (7 atoms, 72 k-points, bands at 320 k-points): 14 to 17 s each on 16 vCPUs (AMD EPYC).", "BoltzTraP2, band interpolation and Boltzmann transport (7 atoms, 8 bands, 117 irreducible k-points): 7 s on 4 vCPUs (AMD EPYC).", "Together these used 21 vCPU-minutes."]}}